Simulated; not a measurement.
{"property": "migration barrier, by several methods", "host": "ZnSe", "host_structure": "zinc-blende", "defect": "interstitial In", "charge": 1, "unpaired_electrons": 0, "definition": "The highest point of the lowest path that was found on which the guest can travel without end in at least one direction, counted from the defect's lowest form (a form is a relaxed local minimum), at a fixed charge and spin. As for diffusion in equilibrium, the path needn't pass through that form, though a guest that starts there has to get out of it first. The guest may take a host atom's site while that atom stays beside it (within 3.3 Å for the lowest form, unless the path has a lower one, and about 4.7 Å on the way, or 0.3 Å more in the larger cell). It leaves out the energy to form the defect, and any trapping at others. That path is r²SCAN's, for travel in all three dimensions. A rough first look in r²SCAN tried the charges +3 and +1. This one was taken as the lowest of those over part of the gap. It needn't be the stable one at a given Fermi level.", "in_every_method": "The structures are r²SCAN's, in fixed supercells on the host's r²SCAN lattice, and the other methods' values are at those. A method shares the doubts of those that it builds on. There is no zero-point, thermal or spin–orbit term, and the two functionals have no added dispersion term. The values are for supercells with no spin polarisation, and a state with opposite moments on two parts of the defect can be lower. A charged cell has a uniform background, and no correction, which would nearly cancel in a barrier.", "check_against_measurements": "Only the two functionals were set against measurements of anything like this defect. The search can miss a lower form or path, which no later method would mend, and a measured barrier can include trapping or be along a harder direction.", "methods": [{"method": "r²SCAN", "program": "dft", "how": "Plane-wave PAW DFT, on the host's r²SCAN lattice, with the supercell fixed and all atoms free. Forms were relaxed from many starts and joined by climbing-image elastic bands, in r²SCAN at 420 eV, in 64 sites with 2×2×2 k-points. The search then went on from its low forms and hops in 128 sites with one mean-value k-point. In all it took 125 relaxations and 87 bands in r²SCAN. r²SCAN's barrier is from single points on the deciding structures, at 520 eV with 2×2×2 k-points. Those runs were made earlier, and aren't among the times below.", "known_error": "It missed 10 loosely measured barriers of interstitials, most in nitrides, by 0.43 eV on average (at worst 1.15 too low).", "barrier_eV": 0.48}, {"method": "HSE06", "program": "dft", "how": "r²SCAN's value, plus the change from r²SCAN to HSE06 in self-consistent single points, in 64 sites at 520 eV with 2×2×2 k-points.", "known_error": "With its own structures it did about as well as r²SCAN on those.", "barrier_eV": 0.34}, {"method": "RPA+ on r²SCAN's orbitals", "program": "dft", "how": "r²SCAN's value, plus the change from r²SCAN to exact exchange with random-phase correlation and a local short-range correction, evaluated once on r²SCAN's orbitals. That is for the whole cell of 64 sites at 500 eV, without the cores' correlation, at the one k-point (½, ½, 0).", "known_error": "It wasn't checked on this sort of defect, and was no nearer than r²SCAN to other guests' measured barriers. Another k-point moved its change by up to 0.24 eV in a test with a small gap, and by 0.03 or less in four others.", "barrier_eV": 0.22, "each_run_with_its_scf": ["45.1 minutes on 32 vCPUs, with 26 GiB", "53.0 minutes on 32 vCPUs, with 26 GiB"]}, {"method": "RPA+ on HSE06's orbitals", "program": "dft", "how": "HSE06's value, plus the change from HSE06 to exact exchange with random-phase correlation and a local short-range correction, evaluated once on HSE06's orbitals. That is for the whole cell of 64 sites at 500 eV, without the cores' correlation, at the one k-point (½, ½, 0).", "known_error": "It wasn't checked on this sort of defect, and was no nearer than r²SCAN to other guests' measured barriers. Other k-points moved its change by up to 0.05 eV in five hops in Si and Ge.", "barrier_eV": 0.22, "each_run_with_its_scf": ["39.6 minutes on 32 vCPUs, with 33 GiB", "57.0 minutes on 32 vCPUs, with 33 GiB"]}, {"method": "CCSD(T) embedded in RPA+", "program": "dft", "how": "The value in RPA+ on HSE06's orbitals, plus the change when coupled cluster with singles, doubles and perturbative triples replaces it for a region around the defect, in the same cell and at the same k-point. It keeps about 8 to 11 virtual natural orbitals for each occupied one, with an MP2 correction for more. The rest of the crystal stays in RPA+.", "known_error": "It wasn't checked on this sort of defect, and was no nearer than r²SCAN to other guests' measured barriers. A larger region or more virtual orbitals moved it by up to 0.03 eV in five simple closed-shell hops.", "why_null": "It wasn't run, since a region of whole shells, with all the nearest neighbours of the atoms that change, would have over about 48 occupied orbitals, the limit that was set for these machines' memory.", "barrier_eV": null}], "structures": {"about": "r²SCAN's places in the smaller cell, in Å, of the atoms near the change, at the minimum and then at the saddle, where like atoms are paired by nearness. The saddle needn't lie beside the minimum, so the arrows needn't show a single hop, and an atom's periodic image may be nearer to the guest than the place that is shown.", "unit_cell_ang": [[5.666, 0.0, 0.0], [0.0, 5.666, 0.0], [0.0, 0.0, 5.666]], "supercell_ang": [[0.0, -11.332, 0.0], [-11.332, 0.0, 0.0], [0.0, 0.0, -11.332]], "atoms": ["In 0.00 0.00 0.00 → 2.08 -0.51 -0.86", "Zn -1.45 1.47 1.46 → -0.06 0.25 0.24", "Se 1.59 -1.58 -1.59 → 2.36 -2.45 -2.46", "Se -1.26 -2.01 1.27 → -1.15 -1.67 1.18", "Se -1.26 1.27 -2.01 → -1.19 1.21 -1.66", "Zn 0.26 -3.05 -3.05 → 0.19 -3.24 -3.24", "Se 2.01 1.27 1.27 → 1.64 1.48 1.52", "Zn 3.06 -3.05 -0.26 → 3.27 -3.37 -0.31", "Zn 3.06 -0.26 -3.05 → 3.35 -0.32 -3.48", "Se -1.14 4.01 1.14 → -1.20 4.04 1.17", "Se -1.14 1.14 4.00 → -1.20 1.16 4.04", "Zn 0.52 2.64 2.65 → 0.11 2.80 2.81", "Se -4.00 1.14 1.14 → -4.01 1.15 1.15", "Zn -2.65 -0.52 2.62 → -2.57 -0.24 2.57", "Zn -2.63 2.65 -0.52 → -2.60 2.59 -0.23", "Se 4.56 1.14 -1.71 → 4.43 1.12 -1.68", "Se 1.68 -4.47 -4.47 → 1.67 -4.64 -4.63", "Se 4.56 -1.71 1.14 → 4.40 -1.65 1.11"]}, "run_times": ["r²SCAN single point, in the DFT code, 2 runs (65 atoms): 28 to 30 s each on 16 vCPUs (AMD EPYC).", "HSE06 single point, in the DFT code, 2 runs (65 atoms): 137 to 163 s each on 16 vCPUs (AMD EPYC).", "RPA+ single point on r²SCAN's orbitals, in the DFT code, 2 runs (65 atoms): 2,708 to 3,178 s each on 32 vCPUs (Intel Xeon).", "RPA+ single point on HSE06's orbitals, in the DFT code, 2 runs (65 atoms): 2,377 to 3,418 s each on 32 vCPUs (AMD EPYC)."]}